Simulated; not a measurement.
{"formula": "Mn3ZnC", "space_group": "Pm-3m", "property": "Bader charges", "method": {"name": "r²SCAN, with Bader's analysis of the density", "program": "our DFT code", "known_error": "In our tests on over 100 crystals, our DFT code's and VASP's mean charges of an element differed by 0.01 e in the median, and by about 0.3 e at most, in perchlorates, where our DFT code's match a calculation with all the electrons."}, "notes": ["A Bader charge is not an oxidation state: in a salt it's usually smaller, and in an alloy it also counts how the atoms share the space.", "Our own script averages the atoms' charges, and gives any maximum of the density on a bond between two like atoms of a non-metal or metalloid to those atoms.", "Electrons between the atoms, as in an electride, count as an atom's unless the density has a maximum there.", "The remaining notes are on the crystal's structure and ground state.", "A non-collinear magnetic order, of which none was calculated, may be lower.", "r²SCAN can give a metal moments that are too large, or that the real one lacks, and can choose the wrong order.", "r²SCAN's large moments on Mn made several metals' volumes over 5% too large in our tests."], "caution": "The crystal's structure or ground state is in some doubt; see the notes after the results.", "values": {"mean_charges_e": {"Mn": 0.71, "Zn": -0.43, "C": -1.71}, "mean_basin_volumes_Å3": {"Mn": 11.7, "Zn": 16.8, "C": 10.6}}, "structure": {"cell": {"a": 3.97}, "sites": [["Mn", "3c", 0, 0.5, 0.5], ["Zn", "1a", 0, 0, 0], ["C", "1b", 0.5, 0.5, 0.5]], "relaxed_in": "r²SCAN", "starting_structure": "a calculated one from the Materials Project"}, "ground_state": {"method": "r²SCAN", "program": "our DFT code", "energy_above_hull_meV_per_atom": 0, "magnetic_order": "ferromagnetic", "kind_of_order_is_decided_in_this_method": false}, "notes_on_the_results": {"notes": ["The remaining notes are on the crystal's structure and ground state.", "The magnetic order is undecided, since the lowest states are too close to rank with confidence."]}, "run_times": {"this_property": ["Our DFT code, r²SCAN single point with Bader charges (5 atoms, 2,048 k-points, spin-polarised): 12 s on 4 vCPUs (AMD EPYC)."]}}